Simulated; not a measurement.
{"formula": "MnFe2Ni", "space_group": "I4/mmm", "property": "plasma frequency and Fermi velocity", "method": {"name": "r²SCAN", "program": "The DFT code and BoltzTraP2 26.3.1", "known_error": "In our tests on 28 metals, its plasma frequencies missed the measured ones by 13% in the median and were mostly too high, most of all in the magnets Fe and FeSn, at 1.7 and 2.6 times the measured."}, "notes": ["BoltzTraP2 interpolated the bands from 957 irreducible k-points. The sums over the Fermi surface are at 300 K, without spin–orbit coupling. The plasma frequency is Drude's, unscreened. All electrons are taken to have one mean free path λ, which isn't calculated. Correlations that make electrons heavier are left out.", "These are the figures of the magnetic order that is given, and can change much with that order.", "The remaining notes are on the crystal's structure and ground state.", "r²SCAN puts the magnetic metals Cr, Fe and Co too low in energy beside many of their compounds, so one that has been made can seem unstable, most of all where that element is among its competing phases.", "r²SCAN can give a metal moments that are too large, or that the real one lacks, and can choose the wrong order."], "structure": {"cell": {"a": 3.52, "c": 7.584}, "sites": [["Mn", "2a", 0, 0, 0], ["Fe", "4d", 0, 0.5, 0.25], ["Ni", "2b", 0, 0, 0.5]], "relaxed_in": "r²SCAN", "starting_structure": "a calculated one from the Alexandria database"}, "values": {"plasma_frequency_eV": 4.41, "rms_fermi_velocity_1e5_m_per_s": 3.71, "resistivity_times_mean_free_path_1e-16_ohm_m2": 10.7, "lowest_plasma_frequency_eV": 4.07, "highest_plasma_frequency_eV": 4.57, "resistivity_times_mean_free_path_along_best_axis_1e-16_ohm_m2": 10.2, "resistivity_times_mean_free_path_along_worst_axis_1e-16_ohm_m2": 11.6, "spin_polarisation_of_current_percent": -3}, "ground_state": {"method": "r²SCAN", "program": "dft", "energy_above_hull_meV_per_atom": 146, "magnetic_order": "ferrimagnetic"}, "notes_on_the_results": {"notes": ["The plasma frequency is 4.57 eV in the ab plane and 4.07 along c, with a root mean square of 4.41.", "The resistivity times λ is 10.2 × 10⁻¹⁶ Ω m² in the ab plane and 11.6 along c, with a harmonic mean of 10.7.", "The mean plasma frequency is 3.07 eV for the majority spin and 3.16 eV for the minority spin, which add in squares. In these sums the two spins have 0.15 and 0.48 states per eV and atom, with root-mean-square velocities of 5.29 and 3.05 × 10⁵ m/s. With one relaxation time, the current's spin polarisation is 3%, in favour of the minority spin."]}, "run_times": {"this_property": ["r²SCAN single point with band energies, 5 runs (4 atoms, 4,500 k-points, spin-polarised): from 10 s (bands at 320 k-points) to 42 s (bands at 957 k-points) on 16 vCPUs, summing to 85 s.", "BoltzTraP2, band interpolation and Boltzmann transport, 3 runs (4 atoms, 9 bands): from 12 s (153 irreducible k-points) to 23 s (380 irreducible k-points) on 4 vCPUs (AMD EPYC), summing to 49 s.", "Together these used 26 vCPU-minutes."]}}